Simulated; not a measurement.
{"formula": "Ni2Si", "space_group": "Pnma", "property": "relaxed structure and ground state", "method": {"name": "OFR2", "program": "VASP 6.6.1", "in_general": "The crystal is relaxed with density functional theory in VASP, a plane-wave PAW code, using OFR2, a meta-GGA functional that takes the density's Laplacian in place of the orbitals' kinetic energy, with spin. DFT starts from a learned potential's guess (PET-MAD or PET-OMat) where that lies near the starting structure, and from the starting structure too where the guess goes far. A few collinear magnetic orders are tried wherever a moment survives, and the relaxation keeps the starting symmetry unless such an order lowers it. All this is at 0 K, for perfectly ordered crystals, without zero-point energy, spin–orbit coupling, a Hubbard U or long-range dispersion forces. VASP gives the energies, forces and stresses, and our own optimiser moves the atoms and the cell, with the stress corrected for the finite cutoff. In our tests 14 of 17 magnets with up to four atoms gave a result, for 4 to 38 core-hours each, and most larger ones hadn't after three hours on 16 CPUs. Its stress missed its energy's slope by enough to move the volumes of elemental H, Mn and Fe by 4 to 5%, and its forces on Zr were noisy by up to 0.08 eV/Å. Two elements that it doesn't take here converged in it to energies that seem too low by over 0.1 eV per atom, and a compound could do the same.", "caveats": ["In our tests this functional took one or more elements, which it isn't run on, to energies that seem too low by over 0.1 eV per atom. A compound could do the same."]}, "structure": {"cell": {"a": 4.939, "b": 3.692, "c": 6.997}, "sites": [["Ni", "4c", 0.0424, 0.25, 0.2054], ["Ni", "4c", 0.1702, 0.25, 0.5599], ["Si", "4c", 0.2107, 0.25, 0.8856]], "relaxed_in": "OFR2", "starting_structure": "a measured one from the Crystallography Open Database", "before_relaxation": {"space_group": "Pnma", "cell": {"a": 4.99, "b": 3.72, "c": 7.06}, "sites": [["Ni", "4c", 0.042, 0.25, 0.203], ["Ni", "4c", 0.175, 0.25, 0.563], ["Si", "4c", 0.237, 0.25, 0.886]]}}, "values": {"volume_Å3_per_atom": 10.63, "density_g_per_cm3": 7.57, "formation_energy_eV_per_atom": -0.525, "band_gap_eV": 0.0, "magnetic_order": "none"}, "measured": ["Measured at an unlisted temperature: a = 4.990 Å, b = 3.720 Å and c = 7.060 Å (Toman, Acta Crystallographica 5, 329, 1952; COD 2310985). The relaxed volume is 2.6% smaller. In the measured cell, the relaxed fractional coordinates put every atom within 0.14 Å of its measured place."], "notes_on_the_results": {"notes": ["Relaxed Ni₂Si: space group Pnma, 12 atoms in the primitive cell, 10.63 Å³ per atom, 7.57 g/cm³", "Neighbours: Ni1 has 5 Si (2 at 2.32, 1 at 2.39 and 2 at 2.55 Å) and 8 Ni at 2.54 to 2.68 Å. Ni2 has 5 Si (3 at 2.29, 1 at 2.30 and 1 at 2.70 Å) and 8 Ni at 2.54 to 2.68 Å. Si has 10 Ni at 2.29 to 2.70 Å. The shortest Si–Si distance is 3.11 Å.", "Formation energy: −0.525 eV per atom, from ferromagnetic fcc Ni (space group Fm-3m) and Si (space group Fd-3m).", "Magnetism: no moments. No lower state came from starting with parallel spins.", "Band gap (OFR2): none, so it is a metal. The density of states at the Fermi level, averaged over about 0.1 eV, is 0.49 per eV per atom."]}, "run_times": {"this_calculation": ["VASP, OFR2 single point, 2 runs (12 atoms, light settings): 2.7 min (36 k-points, spin-polarised) and 4.5 min (200 k-points) on 4 vCPUs (AMD EPYC).", "VASP, OFR2 single point, 3 runs (12 atoms): from 3.1 min (360 k-points) to 3.5 min (200 k-points, spin-polarised, light settings) on 16 vCPUs, summing to 9.8 min.", "The learned potential PET-OMat, finite-difference Hessian to precondition DFT's relaxation, 2 runs (12 atoms): 6 to 11 s each on 4 vCPUs.", "VASP, OFR2 relaxation, 2 runs (12 atoms, 3 steps): 4.5 min (144 k-points) and 9.4 min (360 k-points) on 16 vCPUs (AMD EPYC).", "VASP, OFR2 single point with band energies (12 atoms, 336 k-points, bands at 180 k-points): 6.7 min on 16 vCPUs (AMD EPYC).", "Together these used 8.6 vCPU-hours."]}}